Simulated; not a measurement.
{"formula": "KSm(SO4)2·H2O", "space_group": "P2_1/c", "property": "surface energy and band edges", "of": {"face": "(1 1 0)", "termination": "O, with KO at 0.16 Å and KH at 0.89 Å beneath it as cut"}, "method": {"name": "r²SCAN on a slab, with HSE06 for the band edges that are marked so", "program": "our DFT code", "known_error": "In our tests on ten faces, ionisation energies were on average 0.4 eV off in HSE06 and 0.8 in r²SCAN, and up to 1.1 and 1.7 too low (MgO), and seven faces' affinities 0.3 and 0.4 eV off on average, and up to 0.9 and 1.2; the surface energy is untested."}, "notes": ["The band edges are the crystal's own, and leave out the face's states in the gap.", "The cut isn't flat, but goes round some atoms.", "The cut breaks 14.4 K–O (2.78 to 3.16 Å) and 3.2 Sm–O (2.36 to 2.39 Å) bonds per nm², besides 1.6 H···O (2.02 Å) hydrogen bonds, for the two new faces together.", "The band edges leave out the 4f levels of Sm, which may really lie in the gap and set the ionisation energy or the affinity.", "The slab is bare and stoichiometric. A learned potential (PET-OMat) chose its cut and starting positions, from which r²SCAN relaxed it, with its middle held. A reconstruction may have been missed.", "The remaining notes are on the crystal's structure and ground state.", "Sm is calculated as trivalent, with its 4f electrons held in the core, so their moment and levels are left out. Its PAW file is pslibrary's, regenerated with an added f projector that was set by agreement with VASP.", "Sm's empty 4f level may really lie below the conduction band, and narrow the gap.", "The gap in r²SCAN is usually too narrow, unless a real 4f level lies inside it."], "caution": "Some of these results are doubtful; see the notes after them.", "structure": {"cell": {"a": 9.995, "b": 8.466, "c": 10.274, "beta": 118.54}, "sites": [["K", "4e", 0.2144, 0.1863, 0.1907], ["Sm", "4e", 0.265, 0.658, 0.033], ["H", "4e", 0.2765, 0.5166, 0.4301], ["H", "4e", 0.4064, 0.5018, 0.5923], ["S", "4e", 0.0499, 0.6307, 0.1766], ["S", "4e", 0.4794, 0.6832, 0.8896], ["O", "4e", 0.0539, 0.7447, 0.0683], ["O", "4e", 0.0695, 0.7124, 0.3111], ["O", "4e", 0.0988, 0.0502, 0.3896], ["O", "4e", 0.1774, 0.5185, 0.2129], ["O", "4e", 0.3048, 0.545, 0.5321], ["O", "4e", 0.3309, 0.6013, 0.8359], ["O", "4e", 0.4049, 0.079, 0.6143], ["O", "4e", 0.4603, 0.6813, 0.2904], ["O", "4e", 0.476, 0.2612, 0.959]], "relaxed_in": "r²SCAN", "starting_structure": "a calculated one from the Materials Project", "slab": {"atoms": 180, "thickness_A": 18.3, "surface_cell": {"a": 10.27, "b": 13.1, "gamma": 68.6}}}, "values": {"surface_energy_J_per_m2": 0.41, "ionisation_energy_eV": 7.4, "electron_affinity_eV": 1.02, "ionisation_energy_hse06_eV": 8.28, "electron_affinity_hse06_eV": 0.74, "gap_at_face_eV": 5.51, "filled_surface_states_above_valence_top_eV": 0.54, "empty_surface_states_below_conduction_bottom_eV": 0.33, "tensile_surface_stress_averaged_over_directions_N_per_m": 0.0, "outer_atoms_move_out_from_slab_middle_A": {"O": -0.09}}, "ground_state": {"method": "r²SCAN", "program": "our DFT code", "energy_above_hull_meV_per_atom": 2, "magnetic_order_without_4f_moments": "none"}, "notes_on_the_results": {"notes": ["Relaxing moves O atoms by up to 1.3 Å, so the values are of a face that has rearranged, and may no longer end as it was cut.", "The lowest of the face's empty states lies only 1.34 eV under the vacuum level, and so may reach well outside the face.", "The gap is wider than any in our tests, so the band edges may be off by more than in those."]}, "run_times": {"this_property": ["The learned potential PET-OMat, first guess at the structure, which DFT may not use (60 atoms): 20 s on 4 vCPUs (Intel Xeon).", "The learned potential PET-OMat, screening and relaxations of candidate slabs, 4 runs: from 4.1 min (at most 128 atoms, 1 face) to 26 min (at most 200 atoms, 5 faces) on 16 vCPUs (AMD EPYC), summing to 61 min.", "Our DFT code, r²SCAN relaxation in a fixed cell, 5 runs (4 k-points, cell with vacuum): from 86 s (120 atoms, 12 steps) to 2.6 min (120 atoms, 16 steps) on 16 vCPUs, summing to 9.8 min.", "Our DFT code, r²SCAN single point, 10 runs: from 10 s (60 atoms, 18 k-points) to 76 s (180 atoms, 4 k-points, cell with vacuum) on 16 vCPUs, summing to 5.9 min.", "Our DFT code, r²SCAN single point with band energies, 4 runs: from 6 s (60 atoms, 8 k-points, bands at 1 k-point) to 3.0 min (180 atoms, 4 k-points, bands at 14 k-points, cell with vacuum) on 16 vCPUs, summing to 6.0 min.", "Our DFT code, HSE06 single point with band energies (60 atoms, 8 k-points, bands at 1 k-point): 2.6 min on 32 vCPUs (AMD EPYC).", "Our DFT code, HSE06 single point, 2 runs (120 atoms, cell with vacuum): 99 min (2 k-points) and 3.4 h (4 k-points) on 32 vCPUs.", "Together these used 184 vCPU-hours.", "These runs were for 3 cuts of its faces together."]}}